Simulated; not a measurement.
{"formula": "Li2EuSiO4", "space_group": "P3_121", "property": "dielectric response", "method": {"name": "PBEsol+U (U = 8.8 eV on Eu) perturbation theory, at 0 K, in its magnetic order", "program": "dft", "known_error": "In our tests of PBEsol on magnetic insulators, nearly all with a U, the electronic permittivity was typically 17% above the measured one (17 crystals, whose mean errors ran from 5 to 40%), and the static one typically 15% off, mostly too high, and at worst by about 43% (19, many measured at room temperature)."}, "notes": ["The indices and the reflectance, at normal incidence, hold well below the gap and above the vibrations, and the polarisability is by Clausius and Mossotti's relation. A single permittivity is a mean over directions, and the single index and the reflectance follow from the mean electronic permittivity. The principal indices are listed lowest first, and the birefringence is their spread.", "Tensors have x along a and y in the plane of a and b, and a Born tensor is that of the atom at its site's listed position, with a row for each direction of the field. An element's sites are numbered in the structure's order.", "The listed frequencies are harmonic, at Γ and transverse, with each degenerate set given once. Stability away from Γ wasn't calculated.", "The static permittivity is for a cell that keeps its shape, so it leaves out any part from a piezoelectric strain.", "The remaining notes are on the crystal's structure and ground state.", "r²SCAN can make the volume of a compound of divalent Eu 5% too small.", "r²SCAN puts europium's filled 4f states too high, so the real gap may be much wider than r²SCAN's.", "r²SCAN can choose the wrong magnetic order, or give one to a crystal that really has none."], "values": {"static_permittivity": 9.04, "electronic_permittivity": 3.26, "ionic_permittivity": 5.78, "refractive_index": 1.81, "principal_refractive_indices": [1.802, 1.802, 1.812], "birefringence": 0.01, "reflectance_below_the_gap": 0.082, "electronic_polarisability_Å3_per_formula_unit": 9.22, "static_permittivity_tensor": [[9.17, 0, 0], [0, 9.17, 0], [0, 0, 8.79]], "electronic_permittivity_tensor": [[3.25, 0, 0], [0, 3.25, 0], [0, 0, 3.28]], "born_charges_e": [{"site": "Li", "mean": 1.02, "tensor": [[1.03, 0.02, -0.06], [0.09, 1.01, -0.02], [0.01, -0.03, 1.03]]}, {"site": "Eu", "mean": 2.56, "tensor": [[2.31, 0, 0], [0, 2.67, -0.23], [0, -0.24, 2.71]]}, {"site": "Si", "mean": 2.87, "tensor": [[2.81, 0, 0], [0, 3.04, 0.01], [0, 0.13, 2.77]]}, {"site": "O1", "mean": -1.85, "tensor": [[-2.0, 0.08, -0.16], [0.04, -1.59, 0.37], [-0.13, 0.39, -1.97]]}, {"site": "O2", "mean": -1.89, "tensor": [[-2.34, -0.14, 0.17], [-0.1, -1.52, 0.23], [0.1, 0.27, -1.8]]}], "infrared_active_frequencies_cm-1": [76, 85, 120, 152, 160, 169, 178, 198, 230, 239, 265, 298, 338, 357, 365, 374, 387, 396, 418, 422, 447, 462, 464, 504, 508, 522, 530, 544, 573, 795, 833, 841, 871, 873, 936], "permittivity_that_each_adds": [0.01, 0.05, 0.09, 1.33, 0.09, 0.33, 0.86, 0.46, 0.07, 0.02, 0.13, 0.04, 0.0, 0.12, 0.2, 0.02, 0.11, 0.02, 0.13, 0.42, 0.11, 0.03, 0.15, 0.03, 0.0, 0.3, 0.06, 0.09, 0.0, 0.01, 0.05, 0.18, 0.13, 0.17, 0.0], "other_optical_frequencies_cm-1": [75, 152, 229, 340, 378, 400, 423, 487, 527, 791, 866], "highest_polar_longitudinal_frequency_cm-1": 946}, "structure": {"cell": {"a": 5.005, "c": 12.415}, "sites": [["Li", "6c", 0.0721, 0.4071, 0.4208], ["Eu", "3a", 0.4186, 0, "1/3"], ["Si", "3b", 0.2786, 0, "5/6"], ["O", "6c", 0.035, 0.4869, 0.0601], ["O", "6c", 0.0674, 0.7596, 0.4965]], "relaxed_in": "r²SCAN", "starting_structure": "a calculated one from the Materials Project"}, "ground_state": {"method": "r²SCAN", "program": "dft", "energy_above_hull_meV_per_atom": 0, "magnetic_order": "ferromagnetic"}, "notes_on_the_results": {"notes": ["In r²SCAN the gap is under 0.3 eV, so the crystal was relaxed again in PBEsol+U, with a U of 8.8 eV on Eu. These results are for that crystal, and the structure that is given is the one from which it began. The new cell is 0.2% larger, and its gap on the k-mesh is 3.48 eV.", "Of the 5.78 that the ions add to the mean permittivity, 1.33 comes from the vibration at 152 cm⁻¹ (kinetic energy 42% O, 34% Eu and 16% Si) and 0.86 from that at 178 cm⁻¹ (46% O, 36% Eu and 15% Si). The polar vibrations' mean frequency, weighted by what each adds and taken over inverse squares, is 208 cm⁻¹. That leaves out those under 120 cm⁻¹, which together add only 0.06.", "The lowest optical vibration's kinetic energy is 83% Eu and 10% O, and the highest one's 54% O and 44% Si."]}, "run_times": {"this_property": ["PBEsol+U single point, 2 runs (24 atoms, spin-polarised): 31 s (50 k-points) and 61 s (144 k-points) on 4 vCPUs (Intel Xeon).", "PBEsol+U relaxation (24 atoms, 50 k-points, spin-polarised, 5 steps): 21 s on 16 vCPUs (Intel Xeon).", "PBEsol+U single point with band energies, 2 runs (24 atoms, 144 k-points, spin-polarised): 30 s (bands at 30 k-points) and 37 s (bands at 51 k-points) on 16 vCPUs (Intel Xeon).", "PBEsol+U DFPT Γ-point phonons, permittivity and Born charges with their ground state (24 atoms, 50 k-points, further k-points of its own for the field's response, spin-polarised): 2.3 min on 16 vCPUs (Intel Xeon).", "Together these used 67 vCPU-minutes."]}}